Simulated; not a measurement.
{"formula": "La3CoBi", "space_group": "I4/mcm", "property": "relaxed structure and formation energy", "method": {"name": "r²SCAN+rVV10", "program": "our DFT code"}, "notes": ["A learned potential took the relaxation's first steps, and DFT finished it. No distortion of lower symmetry was looked for, except any that an order of spins or orbitals brings, so the crystal may be unstable against one.", "The values with spin–orbit coupling rest on a further run, with no atom moved. All the others leave it out. In our tests on six compounds, our DFT code and VASP differed by 0.01 eV per atom on average in the coupling's effect on the formation energy.", "The hull is built from a list of measured and predicted phases of these elements, in the same method. Most of those were relaxed by a learned potential and then loosely by DFT, which in a few left the potential's cell as it was.", "In our tests the cohesive energies of 22 transition metals missed by 0.4 eV per atom on average, and a compound carries its elements' errors in proportion.", "Without spin–orbit coupling, which lowers free atoms of Tl, Pb, Bi and Po, the cohesive energy is too high.", "The states at the Fermi level are averaged over about 0.1 eV.", "A label such as La1 counts that element's sites, in the structure's order.", "r²SCAN puts the magnetic metals Cr, Fe and Co too low in energy beside many of their compounds, so one that has been made can seem unstable, most of all where that element is among its competing phases. In our tests, the formation energies of CoSb, Co₂P, Zr₂Co, HfCo₂, FeGe, FeSi and Cr₃Si lay about 0.1 to 0.2 eV per atom above measured ones, but those of Pt's alloys with Cr or Fe (CrPt₃, FePt, FePt₃ and Fe₃Pt) lay about as far below."], "values": {"formation_energy_eV_per_atom": -0.533, "energy_above_hull_meV_per_atom": 53, "cohesive_energy_eV_per_atom": 4.58, "band_gap_eV": 0.0, "states_at_fermi_level_per_eV_per_atom": 0.55, "unenhanced_sommerfeld_coefficient_mJ_per_K2_per_mol_of_atoms": 1.3, "density_g_per_cm3": 7.64, "volume_Å3_per_atom": 29.75, "magnetic_order": "none", "formation_energy_with_spin_orbit_eV_per_atom": -0.516, "band_gap_with_spin_orbit_eV": 0.0, "states_at_fermi_level_with_spin_orbit_per_eV_per_atom": 0.55, "dimensions_of_bonding": 3, "is_polar": false, "nearest_neighbours_Å": {"La–Co": 2.47, "La–Bi": 3.74}, "neighbours": {"La1": "2 Co at 2.62 Å (180° apart), 8 La (4 at 3.60 and 4 at 3.88 Å) and 4 Bi at 3.77 Å", "La2": "2 Co at 2.47 and 2.86 Å (180° apart), 8 La (2 at 3.60, 4 at 3.78 and 2 at 3.88 Å) and 4 Bi at 3.74 Å", "Co": "6 La (2 at 2.47, 2 at 2.62 and 2 at 2.86 Å) [octahedron, uneven bonds]", "Bi": "12 La (8 at 3.74 and 4 at 3.77 Å) [cuboctahedron]"}, "lowest_mixture_of_other_formulas": [{"formula": "La5CoBi2", "space_group": "Pbam", "share_of_atoms": 0.8, "formation_energy_eV_per_atom": -0.718, "structure_is_from": "Alexandria"}, {"formula": "LaCo", "space_group": "P6_3/mmc", "share_of_atoms": 0.2, "formation_energy_eV_per_atom": -0.054, "structure_is_from": "our own calculations"}], "energy_above_that_mixture_meV_per_atom": 53}, "structure": {"cell": {"a": 7.534, "c": 10.483}, "sites": [["La", "4b", 0, 0.5, 0.25], ["La", "8h", 0.2315, 0.7315, 0], ["Co", "4d", 0, 0.5, 0], ["Bi", "4a", 0, 0, 0.25]], "relaxed_in": "r²SCAN+rVV10", "before_relaxation": {"source": "a calculated one from the Open Quantum Materials Database", "space_group": "I4/mcm", "cell": {"a": 7.572, "c": 10.594}, "sites": [["La", "4b", 0, 0.5, 0.25], ["La", "8h", 0.2364, 0.7364, 0], ["Co", "4d", 0, 0.5, 0], ["Bi", "4a", 0, 0, 0.25]]}}, "notes_on_the_results": {"notes": ["The formation energy is relative to double hcp La, ferromagnetic fcc Co (lower in r²SCAN+rVV10 than its usual form) and rhombohedral Bi.", "Another structure of this formula, one built by analogy with a form of La₃CoSb, in space group Pnma, lies 52 meV per atom below the crystal. That structure has a formation energy of −0.585 eV per atom and 30.1 Å³ per atom, and is listed with 20 atoms in its primitive cell. On its own mesh of k-points, that structure's gap is zero in r²SCAN+rVV10.", "No lower state came from starting with parallel or opposed spins. The first, coarse run had moments, which died in the relaxation."], "on_the_method": {"known_error": "On compounds with a large volume per atom in our tests, it missed measured formation enthalpies by 0.06 eV per atom and volumes by 1.7% on average. Its competing phases and elements may have used any of our builds. Put on one zero, their energies agreed within 0.13 meV per atom in nine of ten, but about one magnetic run in fifty ended in another state."}}, "run_times": {"relaxation_and_ground_state": ["The learned potential PET-OMat, first guess at the structure, which DFT may not use (10 atoms): 9 s on 4 vCPUs (AMD EPYC).", "Our DFT code, r²SCAN+rVV10 single point, 7 runs (10 atoms): from 11 s (3×3×3 k-mesh, spin-polarised) to 53 s (7×7×7 k-mesh) on 4 vCPUs, summing to 3.0 min.", "Our DFT code, r²SCAN+rVV10 single point, 4 runs (spin-polarised, light settings): from 10 s to 23 s (both of those: 10 atoms, 144 k-points) on 16 vCPUs, summing to 57 s.", "Our DFT code, r²SCAN+rVV10 relaxation (10 atoms, 5×5×5 k-mesh, spin-polarised, 7 steps): 15 s on 16 vCPUs (AMD EPYC).", "Our DFT code, r²SCAN+rVV10 single point with band energies (10 atoms, 144 k-points, bands at 94 k-points): 13 s on 16 vCPUs (AMD EPYC).", "Our DFT code, r²SCAN+rVV10 single point with density of states (10 atoms, 75 k-points, 600-point k-mesh for the density of states): 7 s on 16 vCPUs (AMD EPYC).", "Our DFT code, r²SCAN+rVV10+SOC single point with density of states (10 atoms, 75 k-points, 600-point k-mesh for the density of states): 20 s on 16 vCPUs (AMD EPYC).", "Together these used 42 vCPU-minutes."]}}